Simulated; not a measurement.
{"formula": "KFeH4P4O14", "space_group": "P-1", "property": "electronic permittivity and Born charges", "method": {"name": "HSE06 perturbation theory, with the ions held, on the structure from r²SCAN+U+rVV10 (U = 2.5 eV on Fe), in its magnetic order", "program": "dft", "known_error": "In our tests of HSE06 on 15 magnetic insulators, beside four in which it gave no value or didn't finish, the electronic permittivity was typically 6% from the measured one, and no crystal's mean error was much over 10%, except in two compounds of Eu, whose values were 20 and 51% too high, but no tested crystal was molecular or hydrogen-bonded or was made of layers or chains."}, "notes": ["The indices and the reflectance, at normal incidence, hold well below the gap and above the vibrations, and the polarisability is by Clausius and Mossotti's relation. A single permittivity is a mean over directions, and the single index and the reflectance follow from the mean electronic permittivity. The principal indices are listed lowest first, and the birefringence is their spread.", "Tensors have x along a and y in the plane of a and b, and a Born tensor is that of the atom at its site's listed position, with a row for each direction of the field. An element's sites are numbered in the structure's order.", "The structure's stability wasn't tested in HSE06.", "The remaining notes are on the crystal's structure and ground state.", "In our tests on oxides, the gap in r²SCAN with a U missed measured ones by 0.5 eV on average, and was about as often too wide as too narrow.", "r²SCAN+U+rVV10 can choose the wrong magnetic order, or give one to a crystal that really has none."], "structure": {"cell": {"a": 4.953, "b": 7.377, "c": 7.704, "alpha": 82.73, "beta": 83.56, "gamma": 75.21}, "sites": [["K", "1a", 0, 0, 0], ["Fe", "1c", 0, 0.5, 0], ["H", "2i", 0.115, 0.7897, 0.4205], ["H", "2i", 0.3096, -0.0082, 0.6147], ["P", "2i", 0.3192, 0.2332, 0.32], ["P", "2i", 0.4184, 0.611, 0.2371], ["O", "2i", 0.1762, 0.2657, 0.1518], ["O", "2i", 0.1711, 0.1566, 0.482], ["O", "2i", 0.2596, 0.6361, 0.0751], ["O", "2i", 0.2716, 0.4096, 0.7992], ["O", "2i", 0.3016, 0.7797, 0.3474], ["O", "2i", 0.3578, 0.433, 0.3613], ["O", "2i", 0.3799, 0.8939, 0.7147]], "relaxed_in": "r²SCAN+U+rVV10 (U = 2.5 eV on Fe)", "starting_structure": "a calculated one from the Open Quantum Materials Database"}, "values": {"electronic_permittivity": 2.56, "refractive_index": 1.6, "principal_refractive_indices": [1.555, 1.613, 1.631], "birefringence": 0.076, "reflectance_below_the_gap": 0.053, "electronic_polarisability_Å3_per_formula_unit": 22.0, "electronic_permittivity_tensor": [[2.62, -0.07, 0], [-0.07, 2.47, -0.07], [0, -0.07, 2.59]], "born_charges_e": [{"site": "K", "mean": 1.24, "tensor": [[1.07, 0.03, -0.09], [-0.04, 1.51, 0.05], [0, 0.07, 1.15]]}, {"site": "Fe", "mean": 3.63, "tensor": [[4.29, -0.48, -0.41], [-0.1, 2.88, -0.15], [0.56, -0.2, 3.72]]}, {"site": "H1", "mean": 0.94, "tensor": [[1.3, -0.26, -0.62], [-0.48, 0.51, 0.34], [-0.9, 0.27, 0.99]]}, {"site": "H2", "mean": 0.92, "tensor": [[0.51, -0.31, 0.38], [-0.31, 1.22, -0.81], [0.29, -0.67, 1.04]]}, {"site": "P1", "mean": 3.57, "tensor": [[3.28, 0.21, 0.33], [-0.17, 3.63, -0.51], [0.23, -0.78, 3.8]]}, {"site": "P2", "mean": 3.7, "tensor": [[4.13, -0.13, 0.25], [0.06, 3.31, 0.16], [-0.36, 0.33, 3.67]]}, {"site": "O1", "mean": -1.68, "tensor": [[-1.41, 0.25, -0.71], [0.24, -1.46, 0.62], [-0.71, 0.62, -2.18]]}, {"site": "O2", "mean": -1.76, "tensor": [[-1.58, 0.13, 0.44], [0.2, -1.47, 0.55], [0.63, 0.51, -2.22]]}, {"site": "O3", "mean": -1.71, "tensor": [[-2.19, -0.3, -0.8], [-0.23, -1.19, -0.12], [-0.72, -0.18, -1.75]]}, {"site": "O4", "mean": -1.71, "tensor": [[-2.59, 0.45, 0.69], [0.26, -1.0, -0.24], [0.72, -0.31, -1.55]]}, {"site": "O5", "mean": -1.54, "tensor": [[-1.41, 0.3, 0.36], [0.39, -1.59, -0.68], [0.54, -0.7, -1.61]]}, {"site": "O6", "mean": -1.66, "tensor": [[-1.25, -0.71, 0.01], [-0.68, -2.4, 0.36], [0.17, 0.53, -1.32]]}, {"site": "O7", "mean": -1.51, "tensor": [[-1.48, 0.59, -0.09], [0.8, -1.75, 0.38], [-0.17, 0.45, -1.3]]}]}, "ground_state": {"method": "r²SCAN+U+rVV10", "program": "dft", "energy_above_hull_meV_per_atom": 0, "magnetic_order": "antiferromagnetic"}, "notes_on_the_results": {"notes": ["Light that passes straight through the layers has indices of 1.562 and 1.626, which differ by 0.064."]}, "run_times": {"this_property": ["HSE06 single point (48 atoms, 8 k-points, spin-polarised): 38 s on 16 vCPUs (AMD EPYC).", "HSE06 DFPT permittivity and Born charges with their ground state (48 atoms, 8 k-points, further k-points of its own for the field's response, spin-polarised): 10 min on 32 vCPUs (AMD EPYC).", "Together these used 5.7 vCPU-hours."]}}